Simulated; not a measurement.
{"title": "Ag dissolved in orthorhombic MoN", "series": ["Ag in conducting nitrides, between the sites", "Ag in conducting nitrides, on a metal's site", "Ag in conducting nitrides, on a non-metal's site", "Guests in orthorhombic MoN, between the sites", "Guests in orthorhombic MoN, on the Mo site", "Guests in orthorhombic MoN, on the N site"], "method": "Plane-wave PAW DFT in our DFT code, in a neutral periodic cell of the ideal crystal, of fixed size, at 0 K, with no zero-point energy or spin–orbit coupling. The learned potential PET-OMat-S 1.0 proposed starting structures, and gives none of the values. r²SCAN relaxed them with quicker settings: a 2×2×2 k-mesh, a smearing of 0.2 eV, coarser grids, larger cores for a host's late metals, and plane waves that fade out around 390 eV. r²SCAN's energies are single points at those structures, on a 7×7×6 mesh (interpolated from a coarser one) with that cutoff at 510 eV and a search for lower electronic and magnetic states, and are extrapolated from a smearing of 0.1 eV to none. PBEsol, RPBE and optB86b-vdW gave single points on the coarse mesh, with spin only where r²SCAN has moments and with those structures stretched to each one's own lattice, and take r²SCAN's correction for the mesh.", "definitions": "A solution energy is that of putting one guest atom in the crystal, and is positive where that costs energy. The guest comes from face-centred cubic Ag. A removed host atom goes to a reservoir at either of two limits. Each is where the host meets that pure element (body-centred cubic Mo; N₂ gas) or, if that comes first, where the other element's vacancies cost nothing. Each method has its own limits, which are named as in r²SCAN. These are outer bounds, which ignore antisites, the host's other compounds and any that the guest would form. A relaxation volume is by how much the defect would swell the crystal at a fixed shape (which the bulk modulus also assumes), from the cell's pressure. The strain energy is roughly what that swelling would take off the solution energy, and hasn't been taken off. A route's highest saddle includes the making of any vacancy, and so is its activation energy in equilibrium, along its easiest direction. Routes and sites that aren't listed aren't compared, and may be lower.", "known_errors": "These solution energies haven't been checked against measurements. Interstitials' barriers in compounds haven't been checked against measurements. In compounds, activation energies were on average 51% off the measured ones, and 9 of 10 were too high. That misses our mark for the values. In tests, a final mesh 1.6 times as dense moved 9 solution energies by 0.03 eV on average (0.9% of their size, and 0.06 eV at most). Cells of twice the size moved 15 solution energies by 0.05 eV on average (1.4% of their size, and 0.19 eV at most). VASP in our DFT code's place moved 9 solution energies by 0.01 eV on average (0.3% of their size, and 0.03 eV at most).", "doubts": ["Some of these results are doubtful; see the notes after them."], "host": {"name": "orthorhombic MoN", "structure": "MnP type, a distortion of the NiAs stacking, as a model of the hexagonal δ phase, which is unstable at 0 K in r²SCAN", "space_group": "Pnma (62)", "r²SCAN lattice constants, Å": [5.619, 2.854, 5.016], "r²SCAN bulk modulus, GPa": 355, "supercell": "96 sites, at least 10.24 Å from their images", "formation energy, eV per atom": {"r²SCAN": -0.51, "PBEsol": -0.61, "RPBE": -0.22, "optB86b-vdW": -0.59}, "r²SCAN mean Bader charges, e": {"Mo": 1.48, "N": -1.48}, "r²SCAN chemical potentials, in eV from the pure elements'": {"Mo-rich": {"Mo": 0.0, "N": -1.03}, "N-rich": {"Mo": -1.03, "N": 0.0}}}, "sites": {"on the Mo site": {"solution energy, eV": {"against pure Mo": {"r²SCAN": 3.74, "PBEsol": 3.76, "RPBE": 3.54, "optB86b-vdW": 3.72}, "Mo-rich": {"r²SCAN": 3.74, "PBEsol": 3.76, "RPBE": 3.54, "optB86b-vdW": 3.72}, "N-rich": {"r²SCAN": 2.71, "PBEsol": 2.69, "RPBE": 3.1, "optB86b-vdW": 2.65}}, "agreement": "r²SCAN, PBEsol, RPBE and optB86b-vdW put its value against pure Mo from 3.54 to 3.76 eV, a spread of 6% of r²SCAN's value.", "in r²SCAN": {"guest's nearest atoms' distances, Å": {"N": [2.28, 2.29, 2.31, 2.32, 2.36, 2.37], "Mo": [2.79, 2.82, 2.82, 2.83, 2.92, 2.93]}, "guest's Bader charge, e": 0.54, "guest's Bader volume, Å³": 12.6, "guest's moment, μB": 0.0, "relaxation volume, Å³": 4.1, "those distances in the perfect crystal, Å": {"N": [2.15, 2.18, 2.18, 2.18, 2.18, 2.22], "Mo": [2.65, 2.65]}, "guest's distance from the site, Å": 0.08, "largest move of a host atom, Å": 0.21, "strain energy of the fixed cell, eV": 0.02, "atoms around the guest (x y z from it, Å)": "N 1.42 -1.50 -0.98; N -1.50 1.51 0.85; N 1.47 1.51 -0.94; N -1.55 -1.51 0.83; N -1.40 0.02 -1.90; N 1.64 0.00 1.70; Mo -2.78 0.04 -0.23; Mo 2.81 -0.05 -0.23; Mo 0.05 -1.53 2.37; Mo 0.06 1.55 2.37; Mo 0.05 -2.92 0.05; Mo 0.04 2.93 0.05; Mo 0.06 1.51 -2.72; Mo 0.07 -1.48 -2.74; N -1.23 0.00 3.28"}}, "on the N site": {"solution energy, eV": {"against pure N": {"r²SCAN": 8.04, "PBEsol": 7.52, "RPBE": 6.89, "optB86b-vdW": 7.52}, "Mo-rich": {"r²SCAN": 7.02, "PBEsol": 6.31, "RPBE": 6.45, "optB86b-vdW": 6.33}, "N-rich": {"r²SCAN": 8.04, "PBEsol": 7.38, "RPBE": 6.89, "optB86b-vdW": 7.41}}, "agreement": "r²SCAN, PBEsol, RPBE and optB86b-vdW put its value against pure N from 6.89 to 8.04 eV, a spread of 14% of r²SCAN's value.", "in r²SCAN": {"guest's nearest atoms' distances, Å": {"Mo": [2.43, 2.43, 2.43, 2.46, 2.46, 2.46], "N": [2.83, 2.83, 2.84, 2.86, 2.92, 2.97, 3.11, 3.15]}, "guest's Bader charge, e": -0.58, "guest's Bader volume, Å³": 14.7, "guest's moment, μB": 0.0, "relaxation volume, Å³": 14.5, "those distances in the perfect crystal, Å": {"Mo": [2.15, 2.18, 2.18, 2.18, 2.18, 2.22]}, "guest's distance from the site, Å": 0.06, "largest move of a host atom, Å": 0.4, "strain energy of the fixed cell, eV": 0.24, "atoms around the guest (x y z from it, Å)": "Mo -1.44 0.04 1.95; Mo -1.46 1.58 -1.13; Mo -1.44 -1.59 -1.14; Mo 1.60 1.64 -0.87; Mo 1.59 -1.66 -0.88; Mo 1.62 -0.08 1.84; N -0.03 2.83 -0.04; N 0.15 1.40 2.46; N -0.03 -2.84 -0.04; N 0.08 -1.41 2.48; N 0.13 1.43 -2.54; N 0.12 -1.46 -2.59; N -2.65 1.44 0.76; N -2.68 -1.44 0.83; N 2.77 -0.01 -1.76; N -2.83 -0.01 -1.76; N 2.96 1.41 0.81; N 2.97 -1.42 0.77"}}, "added, as an interstitial": {"solution energy, eV": {"r²SCAN": 10.07, "PBEsol": 9.41, "RPBE": 9.17, "optB86b-vdW": 9.38}, "agreement": "r²SCAN, PBEsol, RPBE and optB86b-vdW put it from 9.17 to 10.07 eV, a spread of 9% of r²SCAN's value.", "in r²SCAN": {"form": "The guest is on a site of N, 0.07 Å from its centre. Empty or shared site: N (3.4 Å from the guest). An atom of N (2.7 Å from the guest) lies off the sites, 1.35 Å from an atom of N. An atom of N (3.8 Å from the guest) lies off the sites, 1.35 Å from an atom of N.", "guest's nearest atoms' distances, Å": {"Mo": [2.43, 2.45, 2.45, 2.46, 2.46, 2.46], "N": [2.66, 2.8, 2.87, 2.88, 2.9, 2.92, 3.0, 3.14]}, "guest's Bader charge, e": -0.51, "guest's Bader volume, Å³": 14.5, "guest's moment, μB": 0.0, "relaxation volume, Å³": 23.9, "atoms around the guest (x y z from it, Å)": "Mo -1.48 0.06 1.92; Mo -1.47 -1.61 -1.10; Mo -1.50 1.58 -1.11; Mo 1.56 -1.68 -0.89; Mo 1.52 -0.24 1.92; Mo 1.46 1.61 -1.15; N 2.16 1.36 0.76; N -0.05 2.79 -0.04; N -0.06 -2.87 -0.02; N 0.11 1.38 2.52; N 0.01 -1.46 2.50; N 0.10 -1.45 -2.53; N 0.00 1.44 -2.64; N -2.70 1.42 0.76; N -2.71 -1.47 0.83; N 2.77 -0.02 -1.74; N 2.93 -1.41 0.77; N -2.85 -0.04 -1.76", "strain energy of the fixed cell, eV": 0.65}}}, "compared": {"Mo-rich": {"lowest of these sites": {"r²SCAN": "Mo site", "PBEsol": "Mo site", "RPBE": "Mo site", "optB86b-vdW": "Mo site"}, "each route's highest saddle over the guest on its lowest site, or in a pair with a vacancy where that lies lower, eV": {"as an interstitial": {"r²SCAN": 8.88, "PBEsol": 8.7, "RPBE": 8.3, "optB86b-vdW": 8.53}, "by Mo vacancies": {"r²SCAN": 3.31, "PBEsol": 3.82, "RPBE": 2.84, "optB86b-vdW": 3.65}}, "such a pair's depth under the lowest site, with its vacancy paid for and with no clusters, eV": {"on Mo sites": {"r²SCAN": -0.46, "PBEsol": -0.67, "RPBE": 0.01, "optB86b-vdW": -0.64}}, "lowest of these routes": {"r²SCAN": "by Mo vacancies", "PBEsol": "by Mo vacancies", "RPBE": "by Mo vacancies", "optB86b-vdW": "by Mo vacancies"}}, "N-rich": {"lowest of these sites": {"r²SCAN": "Mo site", "PBEsol": "Mo site", "RPBE": "Mo site", "optB86b-vdW": "Mo site"}, "each route's highest saddle over the guest on its lowest site, or in a pair with a vacancy where that lies lower, eV": {"as an interstitial": {"r²SCAN": 10.47, "PBEsol": 10.17, "RPBE": 9.18, "optB86b-vdW": 10.04}, "by Mo vacancies": {"r²SCAN": 2.85, "PBEsol": 3.15, "RPBE": 2.84, "optB86b-vdW": 3.01}}, "such a pair's depth under the lowest site, with its vacancy paid for and with no clusters, eV": {"on Mo sites": {"r²SCAN": 0.56, "PBEsol": 0.4, "RPBE": 0.45, "optB86b-vdW": 0.44}}, "lowest of these routes": {"r²SCAN": "by Mo vacancies", "PBEsol": "by Mo vacancies", "RPBE": "by Mo vacancies", "optB86b-vdW": "by Mo vacancies"}}}, "notes_on_the_results": {"doubts": ["With the quicker settings the perfect supercell distorts by itself, and gains 0.07 eV. Its defects may distort it differently, so their energies are uncertain by about that much.", "The route as an interstitial has doubts, which its own record lists.", "The route by Mo vacancies has doubts, which its own record lists."]}, "run_times": ["r²SCAN relaxation of the perfect supercell, in our DFT code (96 atoms): 48 s on 16 vCPUs (AMD EPYC).", "r²SCAN single points at the full cutoff, on the fine mesh with a search for lower electronic states, and on the coarse mesh, in our DFT code, 14 runs (96 to 97 atoms): 537 to 3,673 s each on 16 vCPUs (AMD EPYC, Intel Xeon).", "single points in PBEsol, RPBE, optB86b-vdW, in our DFT code, 4 runs (96 to 97 atoms): 63 to 1,465 s each on 8 vCPUs (AMD EPYC).", "relaxations of a reference crystal or molecule in each functional, in our DFT code, 8 runs (1 to 8 atoms): 6 to 66 s each on 8 vCPUs (AMD EPYC).", "a search for single sites' forms with the learned potential PET-OMat-S 1.0, which only proposes structures, 2 runs (96 atoms): 38 to 56 s each on 4 vCPUs (Intel Xeon).", "r²SCAN relaxations of one site, in our DFT code, 2 runs (96 atoms): 72 to 75 s each on 8 vCPUs (AMD EPYC).", "a search for forms and paths with the learned potential PET-OMat-S 1.0, which only proposes structures (97 atoms): 1,175 s on 8 vCPUs (Intel Xeon).", "a stretch of the search for the lowest path, which is many r²SCAN relaxations and elastic bands, in our DFT code, 5 runs (97 atoms): 1,818 to 2,980 s each on 16 vCPUs (AMD EPYC, Intel Xeon).", "single points in HSE06, in our DFT code (97 atoms): 42 s on one H100."]}